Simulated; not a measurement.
{"series": "Ions by the loss of X from Ir(PF3)X, in the gas", "what_changes": "the ligand X", "about": "These values are gathered from the members' own records, and the series may have further members that aren't given here. A pair of members is compared in the methods that have both. The methods disagree on it if two put it in opposite orders, each by more than any stated margin, and it's otherwise too close to tell if one is within that margin. Signs are counted likewise. A percentage is null where the mean size is within the margin. Agreement between methods doesn't show that they're right.", "quantities": [{"quantity": "the threshold at 0 K of dissociative attachment, with the electron on what is lost, in eV", "methods_and_checks": ["A threshold is the least energy that an electron has to bring for the parts at rest, with no barrier or resonance calculated, and a negative one means that the step gives out energy. Single points in PySCF, in a triple-zeta basis with diffuse functions (quadruple zeta for CCSD(T)), on ωB97X-D3(BJ) structures, with a shared spin–orbit shift and, unless the value is vertical, zero-point energy. A member may never have been made. Each ion has the lowest form that any start reached. Other isomers weren't searched for, and may lie lower. Thresholds of attachment aren't checked against measurements."], "members": [{"member": "e⁻ + IrCp(PF3) → Ir(PF3) + Cp⁻ (X = Cp)", "note": "The singlet of IrCp(PF3) lies too close to its triplet to be sure of its spin.", "ωB97M-V": 1.46, "PBE0-D3(BJ)": 1.56, "r²SCAN-D4": 1.6, "B2GP-PLYP-D3(BJ)": 1.48}, {"member": "e⁻ + IrH(PF3) → Ir(PF3) + H⁻ (X = H)", "ωB97M-V": 1.88, "PBE0-D3(BJ)": 2.11, "r²SCAN-D4": 2.13, "B2GP-PLYP-D3(BJ)": 2.2, "CCSD(T)": 2.11}, {"member": "e⁻ + IrCl(PF3) → Ir(PF3) + Cl⁻ (X = Cl)", "ωB97M-V": -0.14, "PBE0-D3(BJ)": -0.05, "r²SCAN-D4": -0.07, "B2GP-PLYP-D3(BJ)": -0.29, "CCSD(T)": -0.3}], "agreement": {"margin": 0.05, "all methods": {"on_each_member's_sign": {"agree": 2, "disagree": 0, "too_close_to_tell": 1}, "on_each_pair's_order": {"agree": 3, "disagree": 0}}, "PBE0-D3(BJ) against ωB97M-V": {"on_each_member's_sign": {"agree": 2, "disagree": 0, "too_close_to_tell": 1}, "on_each_pair's_order": {"agree": 3, "disagree": 0}, "mean_difference": 0.14, "mean_absolute_difference_as_percent_of_the_mean_size": 12.1, "mean_absolute_difference_in_changes_between_members_as_percent_of_their_mean_size": 6.9}, "r²SCAN-D4 against ωB97M-V": {"on_each_member's_sign": {"agree": 3, "disagree": 0}, "on_each_pair's_order": {"agree": 3, "disagree": 0}, "mean_difference": 0.153, "mean_absolute_difference_as_percent_of_the_mean_size": 13.2, "mean_absolute_difference_in_changes_between_members_as_percent_of_their_mean_size": 8.9}, "B2GP-PLYP-D3(BJ) against ωB97M-V": {"on_each_member's_sign": {"agree": 3, "disagree": 0}, "on_each_pair's_order": {"agree": 3, "disagree": 0}, "mean_difference": 0.0633, "mean_absolute_difference_as_percent_of_the_mean_size": 14.1, "mean_absolute_difference_in_changes_between_members_as_percent_of_their_mean_size": 23.3}, "CCSD(T) against ωB97M-V": {"on_each_member's_sign": {"agree": 2, "disagree": 0}, "on_each_pair's_order": {"agree": 1, "disagree": 0}, "mean_difference": 0.035, "mean_absolute_difference_as_percent_of_the_mean_size": 19.3, "mean_absolute_difference_in_changes_between_members_as_percent_of_their_mean_size": 19.3}}}, {"quantity": "the threshold at 0 K of dissociative ionisation, in eV", "methods_and_checks": ["A threshold is the least energy that an electron has to bring for the parts at rest, with no barrier or resonance calculated, and a negative one means that the step gives out energy. Single points in PySCF, in a triple-zeta basis with diffuse functions (quadruple zeta for CCSD(T)), on ωB97X-D3(BJ) structures, with a shared spin–orbit shift and, unless the value is vertical, zero-point energy. A member may never have been made. Each ion has the lowest form that any start reached. Other isomers weren't searched for, and may lie lower. The check that follows covers only the members that are marked as within it. On 16 measured thresholds of dissociative ionisation (of halomethanes, three hydrides and three carbonyls), ωB97M-V is off by a mean of 0.25 eV (2.1%), which passes the limit of 3% that was set beforehand, as do its trends."], "members": [{"member": "e⁻ + IrCp(PF3) → Ir(PF3)⁺ + Cp + 2 e⁻ (X = Cp)", "note": "The singlet of IrCp(PF3) lies too close to its triplet to be sure of its spin.", "ωB97M-V": 11.44, "PBE0-D3(BJ)": 11.52, "r²SCAN-D4": 11.59, "B2GP-PLYP-D3(BJ)": 11.76}, {"member": "e⁻ + IrH(PF3) → Ir(PF3)⁺ + H + 2 e⁻ (X = H)", "note": "ωB97M-V is 0.38 eV from CCSD(T) for this value, so the main value is unsure. The spin–orbit shift, which is only rough for a transition metal's ions, is 0.33 eV for this value.", "ωB97M-V": 10.84, "PBE0-D3(BJ)": 10.92, "r²SCAN-D4": 11.12, "B2GP-PLYP-D3(BJ)": 11.15, "CCSD(T)": 11.23}, {"member": "e⁻ + IrCl(PF3) → Ir(PF3)⁺ + Cl + 2 e⁻ (X = Cl)", "ωB97M-V": 11.64, "PBE0-D3(BJ)": 11.7, "r²SCAN-D4": 11.8, "B2GP-PLYP-D3(BJ)": 11.66, "CCSD(T)": 11.62}], "agreement": {"margin": 0.05, "all methods": {"on_each_member's_sign": {"agree": 3, "disagree": 0}, "on_each_pair's_order": {"agree": 2, "disagree": 1}}, "PBE0-D3(BJ) against ωB97M-V": {"on_each_member's_sign": {"agree": 3, "disagree": 0}, "on_each_pair's_order": {"agree": 3, "disagree": 0}, "mean_difference": 0.0733, "mean_absolute_difference_as_percent_of_the_mean_size": 0.6, "mean_absolute_difference_in_changes_between_members_as_percent_of_their_mean_size": 2.5}, "r²SCAN-D4 against ωB97M-V": {"on_each_member's_sign": {"agree": 3, "disagree": 0}, "on_each_pair's_order": {"agree": 3, "disagree": 0}, "mean_difference": 0.197, "mean_absolute_difference_as_percent_of_the_mean_size": 1.7, "mean_absolute_difference_in_changes_between_members_as_percent_of_their_mean_size": 16.2}, "B2GP-PLYP-D3(BJ) against ωB97M-V": {"on_each_member's_sign": {"agree": 3, "disagree": 0}, "on_each_pair's_order": {"agree": 2, "disagree": 1}, "mean_difference": 0.217, "mean_absolute_difference_as_percent_of_the_mean_size": 1.9, "mean_absolute_difference_in_changes_between_members_as_percent_of_their_mean_size": 37.5}, "CCSD(T) against ωB97M-V": {"on_each_member's_sign": {"agree": 2, "disagree": 0}, "on_each_pair's_order": {"agree": 1, "disagree": 0}, "mean_difference": 0.185, "mean_absolute_difference_as_percent_of_the_mean_size": 1.8, "mean_absolute_difference_in_changes_between_members_as_percent_of_their_mean_size": 51.3}}}, {"quantity": "the threshold at 0 K of dissociative attachment, with the electron on what remains, in eV", "methods_and_checks": ["A threshold is the least energy that an electron has to bring for the parts at rest, with no barrier or resonance calculated, and a negative one means that the step gives out energy. Single points in PySCF, in a triple-zeta basis with diffuse functions (quadruple zeta for CCSD(T)), on ωB97X-D3(BJ) structures, with a shared spin–orbit shift and, unless the value is vertical, zero-point energy. A member may never have been made. Each ion has the lowest form that any start reached. Other isomers weren't searched for, and may lie lower. Thresholds of attachment aren't checked against measurements."], "members": [{"member": "e⁻ + IrCp(PF3) → Ir(PF3)⁻ + Cp (X = Cp)", "note": "The singlet of IrCp(PF3) lies too close to its triplet to be sure of its spin. The triplet of Ir(PF3)⁻ lies too close to its singlet to be sure of its spin.", "ωB97M-V": 2.31, "PBE0-D3(BJ)": 2.14, "r²SCAN-D4": 2.05, "B2GP-PLYP-D3(BJ)": 1.87}, {"member": "e⁻ + IrH(PF3) → Ir(PF3)⁻ + H (X = H)", "note": "The triplet of Ir(PF3)⁻ lies too close to its singlet to be sure of its spin.", "ωB97M-V": 1.71, "PBE0-D3(BJ)": 1.54, "r²SCAN-D4": 1.57, "B2GP-PLYP-D3(BJ)": 1.27, "CCSD(T)": 1.41}, {"member": "e⁻ + IrCl(PF3) → Ir(PF3)⁻ + Cl (X = Cl)", "note": "ωB97M-V is 0.70 eV from CCSD(T) for this value, so the main value is unsure. The spin–orbit shift, which is only rough for a transition metal's ions, is 0.36 eV for this value. Its own record has more doubts.", "ωB97M-V": 2.5, "PBE0-D3(BJ)": 2.32, "r²SCAN-D4": 2.26, "B2GP-PLYP-D3(BJ)": 1.78, "CCSD(T)": 1.8}], "agreement": {"margin": 0.05, "all methods": {"on_each_member's_sign": {"agree": 3, "disagree": 0}, "on_each_pair's_order": {"agree": 2, "disagree": 1}}, "PBE0-D3(BJ) against ωB97M-V": {"on_each_member's_sign": {"agree": 3, "disagree": 0}, "on_each_pair's_order": {"agree": 3, "disagree": 0}, "mean_difference": -0.173, "mean_absolute_difference_as_percent_of_the_mean_size": 8.0, "mean_absolute_difference_in_changes_between_members_as_percent_of_their_mean_size": 1.3}, "r²SCAN-D4 against ωB97M-V": {"on_each_member's_sign": {"agree": 3, "disagree": 0}, "on_each_pair's_order": {"agree": 3, "disagree": 0}, "mean_difference": -0.213, "mean_absolute_difference_as_percent_of_the_mean_size": 9.8, "mean_absolute_difference_in_changes_between_members_as_percent_of_their_mean_size": 15.2}, "B2GP-PLYP-D3(BJ) against ωB97M-V": {"on_each_member's_sign": {"agree": 3, "disagree": 0}, "on_each_pair's_order": {"agree": 2, "disagree": 1}, "mean_difference": -0.533, "mean_absolute_difference_as_percent_of_the_mean_size": 24.5, "mean_absolute_difference_in_changes_between_members_as_percent_of_their_mean_size": 35.4}, "CCSD(T) against ωB97M-V": {"on_each_member's_sign": {"agree": 2, "disagree": 0}, "on_each_pair's_order": {"agree": 1, "disagree": 0}, "mean_difference": -0.5, "mean_absolute_difference_as_percent_of_the_mean_size": 23.8, "mean_absolute_difference_in_changes_between_members_as_percent_of_their_mean_size": 50.6}}}]}